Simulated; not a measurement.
{"formula": "LiBeP", "space_group": "P4/nmm", "property": "Raman spectrum", "method": {"name": "harmonic modes at Γ, from force constants, Born charges and Raman tensors by perturbation theory in r²SCAN, with Placzek's formula for a powder's areas at 532 nm and 300 K, off resonance", "program": "The DFT code, with our own scripts for the modes, their symmetries and their areas", "known_error": "In our tests on 40 insulators, half of 110 measured Raman lines were met within 1.4%, and nine in ten within 7%; the line of largest area was the one that is measured strongest in 8 of 10 crystals (whose spectra we took from memory), and no efficiency was set against a measured one."}, "notes": ["Strongest means of largest area. Widths aren't calculated, and a narrow line may stand taller.", "Only a few kinds of bond are examined in naming a mode's motion, so it may also stretch others.", "The remaining notes are on the crystal's structure and ground state.", "The gap in r²SCAN is typically 20 to 30% too narrow, by our tests."], "caution": "Some of these results are doubtful; see the notes after them.", "structure": {"origin_choice": 2, "cell": {"a": 3.608, "c": 6.003}, "sites": [["Li", "2c", 0.25, 0.25, 0.3535], ["Be", "2a", 0.75, 0.25, 0], ["P", "2c", 0.25, 0.25, 0.783]], "relaxed_in": "r²SCAN", "starting_structure": "a measured one from the Crystallography Open Database"}, "values": {"lines_allowed_by_symmetry": 6, "strongest_line_cm-1": 449, "strongest_line_percent_of_area": 34, "strongest_line_efficiency_1e-9_per_cm_per_sr": 230, "total_efficiency_1e-9_per_cm_per_sr": 650, "lines": [{"frequency_cm-1": 206, "symmetry": "Eg", "area_percent_of_strongest": 77, "kinetic_energy_and_motion": "P 64%, Li 32%"}, {"frequency_cm-1": 281, "symmetry": "Eg", "area_percent_of_strongest": "<1", "kinetic_energy_and_motion": "Li 68%, P 27%"}, {"frequency_cm-1": 332, "symmetry": "A1g", "area_percent_of_strongest": 90, "kinetic_energy_and_motion": "P 53%, Li 47%"}, {"frequency_cm-1": 372, "symmetry": "A1g", "area_percent_of_strongest": 20, "kinetic_energy_and_motion": "Li 53%, P 47%"}, {"frequency_cm-1": 449, "symmetry": "B1g", "area_percent_of_strongest": 100, "kinetic_energy_and_motion": "Be 100%; stretches Be–P"}, {"frequency_cm-1": 481, "symmetry": "Eg", "area_percent_of_strongest": 2, "kinetic_energy_and_motion": "Be 90%; stretches Be–P"}], "optical_modes_by_where_symmetry_allows_them": {"Raman": "2A1g + B1g + 3Eg", "infrared": "2A2u + 2Eu"}, "mean_electronic_permittivity": 7.49}, "ground_state": {"method": "r²SCAN", "program": "dft", "energy_above_hull_meV_per_atom": 0, "magnetic_order": "none"}, "notes_on_the_results": {"notes": ["The line at 332 cm⁻¹ is 90% as strong as the strongest, so a small error could make them change places.", "In the vibration at 449 cm⁻¹, with the largest move of an atom taken as 0.1 Å, the first-order changes of length include −0.06 to +0.06 Å for Be–P (2.23 Å long).", "With a least direct gap of only 1.97 eV in r²SCAN, the Raman strengths are rough, and in our test a gap of 1.2 eV gave ZnO the wrong strongest line. They grow fast as a gap narrows, so any error in the gap shows in them, and a laser of 2.33 eV that is near the real gap, or above it, gives other strengths, by resonance.", "A separate calculation of its harmonic spectrum, by frozen waves, found no imaginary mode at its own wavevectors."]}, "run_times": {"this_property": ["r²SCAN DFPT Γ-point phonons, permittivity and Born charges with their ground state (6 atoms, 192 k-points, 600-point k-mesh for the density and further k-points of its own for the field's response): 35 s on 4 vCPUs (AMD EPYC).", "r²SCAN DFPT Raman tensors and χ⁽²⁾ with their ground state (6 atoms, 196 k-points, 2,025-point k-mesh for the density and further k-points of its own for the field's response): 57 s on 16 vCPUs (Intel Xeon).", "Together these used 18 vCPU-minutes."]}}